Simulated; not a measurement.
{"material": "amorphous Al₄₀Si₄₀Ca₂₀ oxide", "nominal_atomic_percent": {"Al": 15.38, "Ca": 7.69, "O": 61.54, "Si": 15.38}, "how_its_cells_were_made": "The learned potential PET-MAD-S 1.6 cooled 6 melts of about 104 atoms (starting temperature 4000 to 4400 K) at 89 to 96 K/ps, with its pressure corrected to DFT's, to 45% of their starting temperature, and then to 300 K in a few ps. VASP, in r²SCAN+rVV10 without spin, then relaxed each glass's atoms and volume at 0 K. Springs kept the hot anions from pairing. So fast a quench leaves more disorder than a real glass has, and the composition may really crystallise or unmix.", "cell": "Number 2 of 6. One cell's values scatter about the glass's.", "atoms_in_the_cell": {"Al": 16, "Ca": 8, "O": 64, "Si": 16}, "structure": {"method": "A learned potential's quench, last relaxed in r²SCAN+rVV10 by our DFT code.", "cubic_cell_side_angstrom": 11.081, "positions_angstrom": {"Al": [[1.18, 10.9, 7.69], [6.51, 10.13, 2.65], [3.03, 3.9, 7.86], [2.12, 7.44, 0.16], [9.52, 6.95, 5.44], [3.07, 10.34, 5.58], [7.22, 7.39, 7.04], [1.3, 10.33, 10.9], [2.43, 2.67, 2.83], [0.66, 1.17, 4.1], [10.78, 1.52, 1.14], [7.55, 5.77, 0.4], [5.28, 2.59, 3.01], [10.97, 9.96, 4.97], [9.55, 9.33, 7.21], [2.85, 7.19, 4.93]], "Ca": [[3.77, 0.67, 8.77], [9.08, 1.42, 5.91], [9.59, 10.21, 2.31], [6.34, 2.82, 10.93], [0.63, 4.83, 4.67], [10.21, 7.51, 9.68], [4.17, 8.3, 8.2], [7.21, 4.88, 4.29]], "O": [[10.58, 5.08, 10.06], [1.49, 0.03, 9.36], [8.93, 2.7, 7.74], [8.24, 7.31, 10.89], [7.58, 0.24, 3.4], [2.76, 10.86, 0.7], [10.57, 7.18, 1.97], [2.36, 2.13, 4.53], [9.21, 1.52, 1.87], [5.22, 10.81, 1.76], [7.86, 6.52, 5.68], [5.55, 10.24, 8.62], [0.13, 2.5, 5.31], [1.55, 10.8, 4.82], [10.24, 0.29, 4.17], [0.18, 9.12, 3.41], [3.71, 7.34, 10.39], [1.79, 1.43, 7.14], [4.15, 6.39, 1.71], [5.8, 8.35, 6.45], [7.65, 9.76, 10.1], [2.31, 7.21, 6.6], [5.16, 2.37, 4.7], [1.03, 8.6, 10.53], [9.76, 5.81, 4.02], [10.9, 6.27, 6.33], [6.53, 3.66, 8.75], [5.9, 4.29, 6.35], [1.37, 6.89, 4.01], [10.75, 10.67, 6.74], [11.02, 10.94, 0.74], [8.03, 5.95, 2.12], [6.15, 8.98, 3.88], [10.67, 2.7, 10.99], [1.12, 6.3, 8.67], [6.69, 2.27, 2.04], [0.89, 1.92, 2.46], [7.18, 1.21, 9.29], [8.32, 4.25, 11.01], [6.65, 1.83, 6.81], [1.7, 5.74, 0.06], [2.61, 4.39, 2.84], [8.64, 7.96, 7.87], [0.11, 8.46, 7.78], [5.83, 8.1, 0.36], [9.72, 8.72, 5.47], [3.85, 1.89, 2.16], [3.99, 6.04, 4.36], [5.27, 4.34, 2.86], [4.79, 10.74, 5.5], [4.22, 5.09, 8.25], [6.43, 6.33, 8.15], [8.22, 2.77, 4.12], [2.7, 10.03, 7.26], [8.21, 10.53, 7.63], [3.65, 8.74, 4.88], [10.25, 4.63, 1.65], [2.04, 8.03, 1.8], [2.03, 4.01, 6.39], [4.17, 2.56, 7.3], [1.93, 3.83, 9.2], [4.6, 1.41, 10.78], [7.7, 9.32, 1.57], [5.87, 5.54, 11.06]], "Si": [[5.4, 2.69, 6.23], [0.82, 7.82, 2.77], [1.63, 2.49, 5.98], [5.27, 9.21, 5.17], [0.85, 7.1, 7.29], [4.87, 6.79, 0.31], [1.15, 5.1, 9.79], [7.34, 8.65, 0.15], [5.78, 4.9, 7.91], [7.09, 10.65, 8.82], [7.47, 2.39, 8.15], [8.0, 1.74, 2.91], [9.62, 5.92, 2.41], [4.1, 0.58, 0.99], [9.93, 4.08, 0.11], [3.97, 5.32, 2.92]]}}, "density": {"method": "The volume that VASP's r²SCAN+rVV10 gave after the learned potential's quench.", "known_error": "It was 4% from the measured density (root mean square) in 45 oxide glasses and dense films.", "g_per_cm3": 2.72}, "thermal_conductivity": {"method": "Calculated by the harmonic theory of Allen and Feldman, in r²SCAN+rVV10 without spin, by our plane-wave PAW DFT code. That relaxed the cell's atoms again at its volume, to 0.003 eV/Å, and found its force constants by perturbation theory, at 500 eV and Γ. They were interpolated to 4×4×4 wavevectors, with the long-ranged forces of the Born charges. A mode's diffusivity sums its couplings to the others by the heat flux, and we gave that sum's delta function a Gaussian's standard deviation of 1.4 meV, which is four spacings of the lower half of the modes. The modes have Bose–Einstein statistics, and the structure is frozen at every temperature. Anharmonicity, the long free paths of sound waves, any electrons' heat and a film's interfaces are left out.", "known_error": "It usually reads low, and it failed its check on films. For about 55 bulk oxide glasses at room temperature, it gave a median 0.8 of the measured value, and 0.65 to 1.1 for eight in ten. About a quarter of those were measured as diffusivities, which we multiplied by our own heat capacities. For 19 oxide and nitride films the median was 0.8 too, but that range was 0.5 to 1.6, and it predicted the changes between one laboratory's films no better than assuming none. In–Zn and In–Ga–Zn oxides read 0.45 to 0.75, and no oxide of Hf or Zr could be checked. Other temperatures are nearly unchecked, and the cold values can be much lower still, as Si₃N₄'s was at 100 K.", "at_300_k_w_per_m_k": 0.954, "along_x_y_and_z_at_300_k_w_per_m_k": [1.03, 0.918, 0.911], "by_temperature_w_per_m_k": {"100 K": 0.467, "150 K": 0.657, "200 K": 0.789, "250 K": 0.884, "300 K": 0.954, "400 K": 1.05, "500 K": 1.1, "600 K": 1.14}}, "dielectric_response": {"method": "Perturbation theory in r²SCAN+rVV10 by our DFT code, on a shifted 2×2×2 mesh, with the ions' part from the harmonic modes at Γ. One soft mode can dominate that part in a cell.", "known_error": "These weren't themselves checked against measurements. In 356 oxide cells both constants were a median 2% above those of a method in VASP, whose static constant erred by about 25% against measured oxides. That one was 1.6 to 1.8 times too high for five of nine films with much La or Zr, and only 0.4 to 0.6 of the four highest measured constants, those of Nb₂O₅, SrTa₂O₆, LaLuO₃ and a bismuth borate.", "electronic_dielectric_constant": 2.54, "static_dielectric_constant": 6.55, "mean_born_charges_e": {"Al": 2.63, "Ca": 2.38, "O": -1.72, "Si": 3.08}}, "run_times": ["r²SCAN+rVV10 relaxation, perturbation theory with a field and Allen–Feldman sums in our DFT code (104 atoms): 414 s on 16 vCPUs (AMD EPYC)."]}